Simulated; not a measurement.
{"formula": "NbRu3P2", "space_group": "Pmc2_1", "property": "optical response and colour of a metal", "method": {"name": "r²SCAN", "program": "dft", "known_error": "In our tests on 21 metals, its reflectance near 633 nm missed the measured one by 4 percentage points in the median, but by 19 to 28 in copper, TiN and AuAl₂, and in an earlier test by 38 in VN."}, "notes": ["The spectrum is that of independent particles, without local fields or spin–orbit coupling. The free electrons' damping isn't calculated, but taken as 0.1 eV. The transitions between bands are smeared by 0.1 eV, and their lifetimes, which would smooth peaks and dips, are left out.", "A reflectance is a flat surface's at normal incidence, and the colour is that of its mirror reflection in daylight. They and ε are means over polarisations. The film is free-standing and has that mean ε, and the sunlight is AM1.5G. The sphere is far smaller than the wavelength, and a value for a range is a mean over photon energy.", "The lowest plasmon is taken as the first energy at which ε₁ rises through zero with an ε₂ under 2, or under 5 if that zero is sharp."], "structure": {"cell": {"a": 3.808, "b": 6.867, "c": 6.254}, "sites": [["Nb", "2a", 0, 0.0902, 0], ["Ru", "2a", 0, 0.3198, 0.381], ["Ru", "2b", 0.5, 0.1855, 0.671], ["Ru", "2b", 0.5, 0.4074, 0.0629], ["P", "2a", 0, 0.3766, 0.7487], ["P", "2b", 0.5, 0.1377, 0.2944]], "relaxed_in": "r²SCAN", "starting_structure": "a guess, made by putting other elements into another crystal's structure, and relaxing or resizing it with learned potentials"}, "values": {"unscreened_plasma_energy_of_free_electrons_eV": 2.04, "least_unscreened_plasma_energy_over_polarisations_eV": 1.4, "polarisation_of_plasmon_and_onset": "along c", "lowest_plasmon_eV": null, "interband_onset_eV": null, "reflectance_percent": {"450 nm": 53, "550 nm": 56, "633 nm": 57, "650 nm": 56}, "permittivity_at_633_nm": {"ε1": 12, "ε2": 32}, "interband_ε2": {"0.5 eV": 32, "0.75 eV": 27, "1 eV": 27, "1.25 eV": 32, "1.5 eV": 39, "2 eV": 32, "3 eV": 23, "5 eV": 13}, "colour_CIELAB": {"L*": 80, "a*": -1, "b*": 3, "C*": 3}, "sunlight_absorbed_by_an_opaque_piece_percent": 44, "daylight_through_a_10_nm_film_percent": 14, "width_of_hyperbolic_range_eV": 0.0, "absorption_of_a_small_sphere_in_water_um2_per_um3": {"400 to 700 nm": 9.1, "700 to 1350 nm": 2.8}, "mean_interband_ε2_from_800_to_2500_nm": 31}, "ground_state": {"method": "r²SCAN", "program": "dft", "energy_above_hull_meV_per_atom": 5, "magnetic_order": "none"}, "notes_on_the_results": {"notes": ["The free electrons' plasma energy is 2.04 eV (2.1 along a, 1.4 along b and 2.4 along c). The plasmon is given for light polarised along c, where the crystal conducts best. That polarisation's ε₁ first rises through zero at 0.45 eV, but with an ε₂ of 33 that is too damped to count as a plasmon. That polarisation has no plasmon up to 24 eV.", "Up to 8 eV, the mean ε₂ of the transitions between bands has a local peak of 40 at 1.5 eV. For light polarised along c, the ε₂ of the transitions between bands is already over 1 at 0.3 eV, the lowest energy that is looked at, so no onset is given.", "At 633 nm, depending on the polarisation, it reflects 56% along a, 61% along b and 53% along c, a contrast of 8 points.", "The absorption of a small sphere of it in water has no strong, clear peak between 0.5 and 5 eV, but rises to 39 μm² per μm³ by 5 eV. The sphere's plasmon needs ε₁ near −3.5 and a small ε₂.", "From 2.98 eV to 5.94 eV, ε₁ is negative for one polarisation and positive for another, and that is the widest of several such stretches. But to count as hyperbolic it has to be larger in size than ε₂ in both, and no such range is 0.05 eV wide. Within that stretch it comes nearest at 3.77 eV, where ε is 3.0 + 12i along a, −3.3 + 13i along b and 0.74 + 17i along c."]}, "run_times": {"this_property": ["r²SCAN single point with independent-particle optics (12 atoms, 360 k-points, 180-point k-mesh for the optics, 164 bands, k·p interpolation between the k-points): 2.4 min on 4 vCPUs (AMD EPYC)."]}}